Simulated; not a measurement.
{"formula": "Li8Nd7Ge10", "space_group": "Cmmm", "property": "orbital make-up of the electronic states", "method": {"name": "r²SCAN, with Löwdin's projections of the states", "program": "our DFT code", "known_error": "In our tests on 61 crystals, our DFT code and VASP agreed within 0.05 eV on a centre and 1 point on a share nine times in ten, but another choice of orbitals often changes a share by 10 to 60% of itself, and typically moves a centre by 0.1 eV, or by 0.3 for an early metal's d and 0.7 for a metal's p."}, "notes": ["Our DFT code projects the states on free atoms' orbitals, made orthogonal by Löwdin's method, and our own script averages over energy, so counts and shares are approximate.", "A shell's centre is the mean energy of the middle 80% of its filled states, over all its element's atoms, and its marks are the means around their 10% and 90% points. Its count includes its share of the bonds, so a formally empty shell has one too.", "Energies are from the Fermi level, and states are counted down to −17 eV. A shell may have gaps between its marks, so its centre is a mean and needn't be a level. Weight in a distant band can pull a mark far out, and the centre too.", "Densities of states are of both spins, and are converged to about 5%, except beside narrow peaks and in dips. Those at the Fermi level are averaged over about 0.1 eV, so beside a steep edge they take in its tail.", "The rest of the states lies in shells that aren't named, such as most elements' outer s, or in no orbital, as between the atoms. Most metals' empty p shells aren't projected on, so their neighbours' counts and shares take in part of that weight.", "The d shell of Nd is wide enough to take in part of the neighbours' states, so its weight in the filled states and at the Fermi level can be too high.", "The remaining notes are on the crystal's structure and ground state.", "Nd is calculated as trivalent, with its 4f electrons held in the core, so their moment and levels are left out. Its PAW file is pslibrary's, regenerated with an added f projector that was set by agreement with VASP."], "values": {"filled_shells": {"Nd 5d": {"electrons_per_atom": 2.2, "centre_eV": -1.97, "lower_mark_eV": -6.7, "upper_mark_eV": -0.5}, "Ge 4s": {"electrons_per_atom": 1.4, "centre_eV": -8.11, "lower_mark_eV": -10.4, "upper_mark_eV": -5.6}, "Ge 4p": {"electrons_per_atom": 3.2, "centre_eV": -1.96, "lower_mark_eV": -4.4, "upper_mark_eV": -0.7}}, "states_at_the_fermi_level_per_eV_per_atom": 0.15, "mean_states_per_eV_per_atom_in_ranges_from_the_fermi_level": {"−1.5 to 0 eV": 0.57, "−0.3 to 0 eV": 0.19, "0 to 0.3 eV": 0.15, "0 to 1.5 eV": 0.27}, "shares_at_the_fermi_level_percent": {"Ge 4p": 47, "Nd 5d": 45, "Ge 4s": 2, "the rest": 6}, "states_at_the_fermi_level_per_eV_per_atom_of_its_element": {"Nd 5d": 0.24, "Ge 4s": 0.007, "Ge 4p": 0.18}}, "structure": {"cell": {"a": 6.894, "b": 33.477, "c": 4.429}, "sites": [["Li", "8p", 0.1882, 0.3568, 0], ["Li", "8q", 0.1904, 0.0753, 0.5], ["Nd", "2a", 0, 0, 0], ["Nd", "4i", 0, 0.4423, 0], ["Nd", "4j", 0, 0.1608, 0.5], ["Nd", "4j", 0, 0.2795, 0.5], ["Ge", "4h", 0.3163, 0, 0.5], ["Ge", "4i", 0, 0.0938, 0], ["Ge", "4j", 0, 0.3733, 0.5], ["Ge", "8p", 0.1818, 0.2156, 0]], "relaxed_in": "r²SCAN", "starting_structure": "a measured one from the Crystallography Open Database"}, "ground_state": {"method": "r²SCAN", "program": "our DFT code", "energy_above_hull_meV_per_atom": 0, "magnetic_order_without_4f_moments": "none"}, "notes_on_the_results": {"notes": ["Within 1.5 eV of the Fermi level the density of states, per eV and atom and averaged over about 0.1 eV, is highest (1.01) at −0.95 eV. It stays above half of that from −1.93 to −0.68 eV, which reaches beyond those 1.5 eV. Within 1.5 eV of the Fermi level it is lowest (0.14) at +0.05 eV."]}, "run_times": {"this_property": ["Our DFT code, r²SCAN single point with density of states (25 atoms, 288 k-points, 1,500-point k-mesh for the density of states): 2.1 min on 16 vCPUs (AMD EPYC)."]}}